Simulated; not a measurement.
{"formula": "Ca2HgBr6", "space_group": "C2/m", "property": "Bader charges", "method": {"name": "r²SCAN+rVV10, with Bader's analysis of the density", "program": "our DFT code", "known_error": "In our tests on over 100 crystals, our DFT code's and VASP's mean charges of an element differed by 0.01 e in the median, and by about 0.3 e at most, in perchlorates, where our DFT code's match a calculation with all the electrons."}, "notes": ["Sites are numbered by element in the order of the structure's list, and are given only where an element's atoms differ by 0.05 e or more.", "A Bader charge is not an oxidation state: in a salt it's usually smaller, and in an alloy it also counts how the atoms share the space.", "Our own script averages the atoms' charges, and gives any maximum of the density on a bond between two like atoms of a non-metal or metalloid to those atoms.", "The values leave out spin–orbit coupling.", "The remaining notes are on the crystal's structure and ground state.", "The gap of a halide in r²SCAN+rVV10 is typically 25 to 35% too narrow, by our tests."], "structure": {"cell": {"a": 14.432, "b": 4.159, "c": 9.563, "beta": 102}, "sites": [["Ca", "4i", 0.3362, 0, 0.6698], ["Hg", "2a", 0, 0, 0], ["Br", "4i", 0.0226, 0, 0.302], ["Br", "4i", 0.3047, 0, 0.361], ["Br", "4i", 0.3633, 0, 0.9788]], "relaxed_in": "r²SCAN+rVV10", "starting_structure": "a calculated one from the Alexandria database"}, "values": {"mean_charges_e": {"Ca": 1.56, "Hg": 0.77, "Br": -0.65}, "charges_of_unlike_sites_e": {"Br1": -0.65, "Br2": -0.78, "Br3": -0.52}, "mean_basin_volumes_Å3": {"Ca": 13.6, "Hg": 21.3, "Br": 38.5}}, "ground_state": {"method": "r²SCAN+rVV10", "program": "our DFT code", "energy_above_hull_meV_per_atom": 17, "magnetic_order": "none"}, "run_times": {"this_property": ["Our DFT code, r²SCAN+rVV10 single point with Bader charges (9 atoms, 144 k-points): 26 s on 4 vCPUs (Intel Xeon)."]}}